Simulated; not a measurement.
{"material": "amorphous SiO₂/largely crystalline HfO₂ with an oxide layer of Ho", "family": "dipole layers between amorphous silica and largely crystalline hafnia", "design": {"dopant": "Ho", "codopant": null, "share": 50}, "added_cations_1e14_per_cm2": {"Ho": 7.26}, "method": "Learned potentials made this structure. NEP89 quenched the two films, and PET-MAD relaxed them, and then, with every mass set to 25 u, melted the middle of the stack at 5000 K, held it at 3200 K for 4.5 ps, cooled it to 1400 K in 9 ps and then to 100 K, and relaxed it. r²SCAN in our DFT code at 500 eV (PAW, Γ point, dipole correction) then relaxed it for up to 12 steps, towards 0.12 eV/Å. Atoms tagged 0 stayed where the potentials put them, and those tagged 2 moved as one body. The undoped stacks' and crystalline oxides' values were calculated beforehand in our DFT code, with the same PAW files. A threshold shift is the vacuum step of a blank, which is the same stack with a layer of HfO₂, less this stack's. The learned potential is poor for open 4f shells, so it melted Y in place of Ho, and only the DFT relaxation tells the two apart. There Ho is trivalent, with its 4f electrons held in the core, so their levels are left out of the gap.", "check_against_measurements": "This method missed its check: for six elements, differences between mean shifts were 0.32 V off, where 0.25 was allowed and predicting no change gives 0.44. That supports a large change's direction, and not its size. The other quantities are unchecked. No measured shift was compared for Ho.", "limits": "There is no silicon channel, gate metal or fixed charge, and the layer was put at the interface by hand. The potentials have no explicit long-range electrostatics. PET-MAD's energies favour large dipoles more than r²SCAN's do, so it probably exaggerates differences between layers. The slab's free faces can set its gap. The melt's height is fixed by an assumed volume for each oxide, which the added thickness mostly repeats.", "note": "This is one small glass. Its step scatters from glass to glass by 0.6 to 1.2 V, depending on the layer, so only the mean of many is a prediction. A state's shares are as our DFT code divides it among the atoms, and another division would give other shares.", "caution": "Some of these results are doubtful; see the notes after them.", "zero_of_the_shifts": "The blank only adds HfO₂ to HfO₂, which should shift nothing, yet its vacuum step lies 0.26 ± 0.05 V from that of the stack with no layer, for an unknown cause. So the zero of these shifts is unsure by about that much, and those from the blank were mostly more negative than the measured ones.", "threshold_shift_of_all_cells_V": {"mean": -0.288, "standard_error": 0.065, "cells": 128, "mean_from_the_stack_with_no_layer": -0.023}, "r2SCAN": {"vacuum_step_hafnia_less_silica_eV": -1.029, "slab_gap_eV": 4.145, "highest_filled_state_shares": {"O": 0.94, "Si": 0.01, "Hf": 0.0, "Ho": 0.05}, "lowest_empty_state_shares": {"O": 0.58, "Si": 0.06, "Hf": 0.05, "Ho": 0.31}, "threshold_shift_V": -0.201, "largest_force_left_eV_per_angstrom": 0.997, "dopants": {"Ho": {"effective_coordination_number": 4.82, "oxygen_bond_angstrom": 2.236, "share_of_its_oxygens_on_Si": 0.43, "share_of_its_oxygens_on_Hf": 0.64}}, "Si_O_Si_bridges": 42, "oxygens_on_one_Si": 12, "O_O_bonds": 0}, "structure_from_the_learned_potentials": {"cell_angstrom": [10.5, 10.5, 29.0], "elements": "O Si O O Si Si O O O O O Si O Si O Si O O Si O O O O Si Si O Si O Si O Si O O O Si Si O O Si O O O Si O Si O Si Si Si O O O Si Si O O O Si O O O O O O O Si O O O O O O O O O Hf Hf O O O O O O O O Hf O O O O O O O Hf O O O O O O Hf Hf O O O O Hf O Hf Hf O O O Hf Hf O O O O Hf O O O Hf O Hf O O O Hf Hf Hf O Hf O Hf O Hf Hf Hf Hf O O Hf O O O Ho O Ho Ho Ho O O Ho Ho O O O O Ho O O Ho", "tags": "10000011001001100010110110111100101010111001000100110000111000100000101021221112222212211222121221111221111112211112122111212222222222111122111111111111111111111111", "positions_angstrom": [[8.441, 9.22, 9.469], [5.124, 1.172, 6.073], [5.323, 3.706, 8.411], [8.865, 1.651, 5.776], [7.66, 2.62, 6.295], [10.136, 1.412, 6.746], [6.222, 9.39, 15.287], [3.94, 0.524, 10.035], [8.237, 4.099, 6.043], [4.528, 6.225, 8.417], [1.512, 7.967, 12.492], [8.641, 9.618, 7.903], [7.549, 8.554, 5.052], [3.087, 1.587, 12.826], [2.515, 2.76, 11.869], [0.167, 6.698, 8.437], [8.772, 8.165, 7.201], [3.753, 8.69, 8.878], [2.945, 10.017, 9.231], [9.89, 0.076, 7.625], [9.492, 1.496, 9.988], [4.66, 1.394, 12.369], [0.75, 8.021, 7.641], [9.147, 8.256, 10.611], [2.374, 9.199, 11.814], [2.434, 0.303, 7.937], [5.507, 8.384, 11.43], [8.436, 7.128, 11.54], [2.15, 3.903, 10.783], [3.34, 4.172, 9.747], [5.025, 7.752, 8.462], [9.002, 6.321, 5.233], [6.225, 1.73, 10.16], [10.246, 2.674, 7.775], [7.704, 9.859, 15.801], [6.013, 2.256, 8.608], [2.335, 0.088, 12.699], [3.163, 4.462, 7.014], [9.938, 2.909, 9.379], [2.585, 6.027, 13.94], [6.144, 9.976, 11.405], [3.552, 1.296, 5.693], [1.809, 5.321, 6.712], [3.903, 8.683, 11.655], [9.44, 5.14, 6.261], [1.423, 5.681, 8.265], [2.34, 0.419, 6.327], [1.561, 6.26, 12.74], [8.935, 7.883, 5.592], [7.305, 10.165, 7.179], [1.821, 9.581, 10.324], [1.917, 5.369, 11.445], [4.047, 4.688, 8.406], [1.264, 8.144, 6.092], [5.156, 1.198, 7.711], [0.493, 4.634, 5.991], [5.86, 7.873, 9.887], [5.187, 0.752, 11.001], [8.966, 4.113, 9.811], [9.471, 5.82, 7.739], [0.996, 1.225, 5.921], [10.416, 8.448, 5.188], [10.498, 5.966, 13.055], [2.024, 6.709, 5.845], [6.22, 2.295, 5.583], [6.49, 9.203, 6.13], [7.465, 2.416, 7.899], [5.609, 8.139, 6.986], [10.285, 7.302, 9.873], [2.268, 9.375, 5.805], [0.866, 3.353, 10.042], [5.518, 10.246, 5.396], [4.435, 5.051, 23.899], [5.626, 8.62, 20.342], [6.919, 10.299, 22.131], [8.394, 3.3, 23.518], [9.483, 6.834, 19.861], [0.259, 8.585, 20.311], [2.22, 3.381, 18.347], [1.669, 3.296, 22.132], [4.437, 8.548, 23.895], [6.916, 3.301, 22.135], [9.642, 3.308, 21.931], [4.437, 1.55, 23.896], [0.109, 7.136, 18.254], [5.804, 5.051, 22.425], [4.394, 10.302, 21.938], [5.378, 9.79, 18.092], [0.235, 5.222, 20.134], [1.669, 6.796, 22.134], [1.995, 1.544, 23.946], [9.689, 1.552, 23.884], [0.154, 7.959, 15.529], [0.556, 5.047, 22.417], [2.938, 10.479, 18.274], [7.249, 8.551, 23.946], [1.994, 5.044, 23.947], [0.176, 1.381, 20.177], [3.008, 2.038, 14.333], [5.52, 1.549, 19.983], [4.331, 9.774, 16.358], [0.559, 8.546, 22.415], [4.391, 6.802, 21.94], [8.195, 6.228, 18.299], [4.865, 3.445, 18.029], [6.033, 5.269, 16.14], [6.522, 1.589, 17.98], [5.55, 4.994, 20.167], [9.46, 6.665, 16.521], [0.559, 1.546, 22.414], [7.25, 1.549, 23.945], [7.693, 0.201, 19.042], [2.984, 5.161, 20.003], [6.873, 8.495, 18.657], [4.008, 3.38, 19.855], [1.995, 8.548, 23.946], [2.984, 1.598, 20.127], [6.918, 6.799, 22.136], [1.672, 10.297, 22.129], [1.431, 5.253, 18.534], [7.496, 3.253, 18.066], [2.74, 6.737, 18.026], [9.688, 5.052, 23.891], [1.525, 1.454, 18.675], [9.689, 8.548, 23.886], [8.395, 6.798, 23.519], [4.389, 3.305, 21.94], [9.642, 6.801, 21.93], [7.247, 5.049, 23.949], [3.14, 3.296, 23.524], [8.396, 10.298, 23.516], [5.806, 1.549, 22.424], [9.645, 10.3, 21.93], [3.142, 10.296, 23.522], [8.288, 8.442, 20.035], [6.412, 4.928, 17.996], [4.865, 1.257, 16.506], [4.221, 6.799, 19.825], [3.141, 6.796, 23.524], [5.807, 8.55, 22.424], [4.255, 10.337, 19.863], [5.613, 6.931, 18.361], [0.13, 10.29, 18.103], [9.435, 10.27, 19.839], [8.285, 6.712, 14.891], [1.439, 1.646, 16.631], [4.306, 7.825, 15.793], [8.931, 4.794, 11.781], [9.535, 9.391, 11.742], [9.472, 7.952, 13.48], [1.664, 8.663, 18.585], [0.412, 10.388, 15.886], [0.585, 5.365, 16.61], [8.501, 2.859, 12.479], [6.047, 7.034, 14.806], [8.391, 0.974, 11.595], [8.905, 9.879, 14.68], [7.666, 0.801, 16.492], [2.306, 9.357, 16.087], [8.102, 8.655, 16.931], [2.26, 7.084, 15.75], [5.973, 7.503, 12.66], [3.159, 8.533, 20.067], [3.364, 2.751, 16.269]]}, "structure_after_r2SCAN": {"cell_angstrom": [10.5, 10.5, 29.0], "elements": "O Si O O Si Si O O O O O Si O Si O Si O O Si O O O O Si Si O Si O Si O Si O O O Si Si O O Si O O O Si O Si O Si Si Si O O O Si Si O O O Si O O O O O O O Si O O O O O O O O O Hf Hf O O O O O O O O Hf O O O O O O O Hf O O O O O O Hf Hf O O O O Hf O Hf Hf O O O Hf Hf O O O O Hf O O O Hf O Hf O O O Hf Hf Hf O Hf O Hf O Hf Hf Hf Hf O O Hf O O O Ho O Ho Ho Ho O O Ho Ho O O O O Ho O O Ho", "tags": "10000011001001100010110110111100101010111001000100110000111000100000101021221112222212211222121221111221111112211112122111212222222222111122111111111111111111111111", "positions_angstrom": [[8.435, 9.223, 9.446], [5.124, 1.172, 6.073], [5.323, 3.706, 8.411], [8.865, 1.651, 5.776], [7.66, 2.62, 6.295], [10.136, 1.412, 6.746], [5.31, 10.433, 14.726], [3.866, 0.546, 10.045], [8.237, 4.099, 6.043], [4.528, 6.225, 8.417], [1.699, 7.811, 12.594], [8.641, 9.618, 7.903], [7.549, 8.554, 5.052], [3.035, 1.485, 12.78], [2.515, 2.751, 11.937], [0.167, 6.698, 8.437], [8.772, 8.165, 7.201], [3.753, 8.69, 8.878], [2.915, 9.995, 9.231], [9.89, 0.076, 7.625], [9.448, 1.486, 10.021], [4.626, 1.413, 12.37], [0.75, 8.021, 7.641], [9.151, 8.231, 10.538], [2.432, 9.048, 11.796], [2.434, 0.303, 7.937], [5.595, 8.504, 11.375], [8.256, 7.094, 11.268], [2.136, 3.832, 10.788], [3.339, 4.314, 9.821], [5.025, 7.752, 8.462], [9.002, 6.321, 5.233], [6.16, 1.846, 10.177], [10.246, 2.674, 7.775], [6.852, 10.605, 15.205], [6.013, 2.256, 8.608], [2.372, -0.024, 12.596], [3.163, 4.462, 7.014], [10.049, 2.833, 9.409], [2.036, 5.752, 14.192], [6.145, 10.089, 11.241], [3.552, 1.296, 5.693], [1.809, 5.321, 6.712], [3.984, 8.601, 11.635], [9.44, 5.14, 6.261], [1.423, 5.681, 8.265], [2.34, 0.419, 6.327], [1.262, 6.158, 12.816], [8.935, 7.883, 5.592], [7.305, 10.165, 7.179], [1.837, 9.435, 10.321], [1.589, 5.169, 11.562], [4.047, 4.688, 8.406], [1.264, 8.144, 6.092], [5.156, 1.198, 7.711], [0.493, 4.634, 5.991], [5.89, 7.876, 9.876], [5.131, 0.838, 10.967], [9.27, 4.155, 9.879], [9.471, 5.82, 7.739], [0.996, 1.225, 5.921], [10.416, 8.448, 5.188], [10.152, 6.219, 12.983], [2.024, 6.709, 5.845], [6.22, 2.295, 5.583], [6.49, 9.203, 6.13], [7.465, 2.416, 7.899], [5.609, 8.139, 6.986], [10.335, 7.309, 9.876], [2.268, 9.375, 5.805], [1.079, 3.064, 9.914], [5.518, 10.246, 5.396], [3.725, 5.796, 23.436], [4.914, 9.367, 19.864], [6.21, 11.044, 21.669], [7.684, 4.045, 23.056], [8.774, 7.518, 19.419], [-0.437, 9.322, 19.83], [1.543, 4.063, 17.935], [0.96, 4.042, 21.67], [3.727, 9.294, 23.433], [6.207, 4.046, 21.673], [8.932, 4.053, 21.468], [3.728, 2.295, 23.434], [-0.515, 7.735, 17.859], [5.095, 5.796, 21.963], [3.685, 11.047, 21.476], [4.623, 10.575, 17.584], [-0.452, 5.924, 19.755], [0.96, 7.542, 21.672], [1.285, 2.29, 23.484], [8.98, 2.297, 23.422], [-0.605, 8.352, 15.147], [-0.154, 5.792, 21.955], [2.189, 11.213, 17.802], [6.539, 9.296, 23.484], [1.284, 5.789, 23.485], [-0.535, 2.086, 19.699], [2.789, 1.792, 14.328], [4.803, 2.305, 19.489], [3.463, 10.697, 15.82], [-0.151, 9.291, 21.953], [3.681, 7.547, 21.478], [7.557, 6.779, 17.898], [4.016, 4.367, 17.598], [5.08, 5.896, 15.749], [5.863, 2.258, 17.506], [4.875, 5.757, 19.715], [8.914, 6.942, 16.235], [-0.15, 2.291, 21.952], [6.54, 2.294, 23.483], [6.989, 0.865, 18.57], [2.315, 5.902, 19.615], [6.119, 9.316, 18.168], [3.287, 4.078, 19.415], [1.285, 9.293, 23.484], [2.256, 2.298, 19.685], [6.209, 7.544, 21.674], [0.962, 11.042, 21.667], [0.803, 5.95, 18.205], [6.747, 3.966, 17.584], [2.077, 7.444, 17.547], [8.978, 5.797, 23.429], [0.81, 2.174, 18.196], [8.98, 9.293, 23.424], [7.686, 7.543, 23.057], [3.68, 4.05, 21.478], [8.932, 7.546, 21.468], [6.538, 5.794, 23.486], [2.43, 4.041, 23.062], [7.686, 11.043, 23.054], [5.097, 2.294, 21.962], [8.936, 11.045, 21.468], [2.432, 11.041, 23.06], [7.598, 9.133, 19.481], [5.658, 5.633, 17.586], [4.186, 2.181, 16.328], [3.547, 7.55, 19.35], [2.432, 7.541, 23.062], [5.098, 9.295, 21.962], [3.523, 11.087, 19.377], [4.946, 7.686, 17.867], [-0.614, 10.979, 17.626], [8.751, 10.955, 19.394], [7.626, 6.78, 14.779], [0.747, 2.353, 16.121], [3.545, 8.711, 15.274], [8.844, 4.817, 11.768], [9.494, 9.326, 11.709], [8.574, 8.069, 13.326], [0.963, 9.363, 18.065], [-0.39, 11.099, 15.486], [-0.007, 5.748, 16.325], [8.558, 2.858, 12.487], [5.511, 7.802, 14.913], [8.347, 0.965, 11.673], [8.056, 10.4, 14.076], [7.093, 1.464, 16.014], [1.405, 9.966, 15.778], [6.983, 9.251, 16.23], [1.657, 7.73, 15.321], [6.238, 7.981, 12.762], [2.451, 9.266, 19.555], [2.657, 3.635, 15.812]]}, "notes_on_the_results": {"known_limit": "Where our DFT code holds a lanthanide's 4f shell in the core, it uses pslibrary's PAW files with an added f projector. That projector was set by agreement with VASP, so a repeat in VASP isn't wholly independent. "}, "run_times": ["melt and quench of 2 cells with the learned potential PET-MAD, 64 runs (164 atoms): 2,412 to 5,199 s each on 4 vCPUs (AMD EPYC, Intel Xeon).", "r²SCAN relaxation in our DFT code, 128 runs (164 atoms): 117 to 1,041 s each on 16 vCPUs (AMD EPYC, Intel Xeon).", "HSE06 single point in our DFT code, 4 runs (164 atoms): 493 to 879 s each on 16 vCPUs (AMD EPYC, Intel Xeon)."]}